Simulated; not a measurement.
{"formula": "LiGaPo2", "space_group": "I-42d", "property": "refractive index and optical absorption", "method": {"name": "r²SCAN with spin–orbit coupling, by independent particles, with the shift that would give HSE06's gap without the coupling, and without excitons, local fields or phonons", "program": "dft", "known_error": "In our tests it missed 15 measured gaps of compounds of Tl, Pb or Bi by 0.4 eV on average, mostly too low, and eight refractive indices were 4% too high."}, "notes": ["Each transition is smeared by 0.1 eV, which limits how well an onset is placed.", "The remaining notes are on the crystal's structure and ground state.", "Nearly all the compounds of Po from which the hull is built are copies of like elements' compounds, so a missing competing phase is likelier than usual.", "The ground state's two gaps alone don't show whether spin–orbit coupling has inverted the bands.", "Without spin–orbit coupling, the gap in r²SCAN+rVV10 of a compound of Pb, Bi or Po can be far wider than the real one, as it is in PbTe and Bi₂Te₃.", "With spin–orbit coupling a gap in r²SCAN+rVV10 is usually too narrow, unless the bands are inverted, so it needn't be nearer the real one than the gap without."], "structure": {"cell": {"a": 6.534, "c": 12.141}, "sites": [["Li", "4a", 0, 0, 0], ["Ga", "4b", 0, 0, 0.5], ["Po", "8d", 0.2619, 0.25, 0.125]], "relaxed_in": "r²SCAN+rVV10", "starting_structure": "a calculated one, made by putting other elements into a structure from the Materials Project or the Crystallography Open Database, with its cell estimated from like compounds, by learned potentials and a fit to DFT's volumes"}, "values": {"refractive_index_at_long_wavelengths": 3.18, "electronic_permittivity": 10.1, "refractive_index_at_589_nm": 3.18, "refractive_index_at_589_nm_by_polarisation": {"across c": 3.21, "along c": 3.12}, "birefringence_at_long_wavelengths": 0.117, "birefringence_at_589_nm": 0.089, "abbe_number": null, "onset_of_direct_absorption_at_1_per_μm_eV": 0.77, "onset_above_band_gap_eV": 0.15, "onset_of_direct_absorption_at_10_per_μm_eV": 1.62, "direct_absorption_at_589_nm_per_μm": 27, "efficiency_of_an_ideal_solar_cell_0.5_μm_thick_by_direct_absorption_percent": 18.3}, "ground_state": {"method": "r²SCAN+rVV10", "program": "dft", "energy_above_hull_meV_per_atom": 18, "magnetic_order": "none"}, "notes_on_the_results": {"notes": ["Every transition is moved up by 0.25 eV, which without the coupling would make the least direct gap 1.39 eV, as in HSE06. The coupling narrows r²SCAN's least direct gap by 0.77 eV, to 0.38 eV, which the shift makes 0.63 eV. It narrows r²SCAN's band gap by 0.77 eV, and the same change turns the 1.39 eV in HSE06 into 0.63 eV.", "The polarisations' onsets lie close together: their spread, from where one reaches 1 per μm to where all do, is 0.05 eV.", "Up to 8 eV, the mean ε₂, smoothed by 0.1 eV, has peaks of 8.3 at 2.0 eV and 8.9 at 3.8 eV.", "Light of 589 nm lies above the direct gap, so the index there is the real part of a complex one, which we haven't tested and which can change fast with the wavelength. The mean index doesn't rise from 656 nm to 486, where it is 3.53 and 2.98, so it has no Abbe number.", "Sunlight (AM1.5G) offers 61.4 mA/cm² above the band gap of 0.63 eV, of which a film 500 nm thick on a mirror, with no reflection at its front, absorbs 56.5. With only the radiative loss of a perfect absorber with that gap, a film's efficiency would be 18.3%.", "Without the coupling, by the same functional and shift, absorption would reach 1 per μm at 1.53 eV, which is 0.14 eV above its band gap of 1.39 eV; the spread between polarisations would be 0.20 eV; at 589 nm the absorption would be 7.2 per μm and the index 3.76; a film's efficiency would be 28.6%.", "HSE06's own gap with the coupling is 0.51 eV, where this spectrum takes 0.63."]}, "run_times": {"this_property": ["r²SCAN single point, 2 runs (8 atoms): 5 s (32 k-points) and 19 s (147 k-points) on 4 vCPUs (Intel Xeon).", "r²SCAN single point with band energies, 2 runs (8 atoms, 32 k-points): 6 s (bands at 3 k-points) and 50 s (bands at 39 k-points) on 4 vCPUs.", "HSE06 single point with band energies (8 atoms, 75 k-points, bands at 3 k-points): 47 s on 16 vCPUs (AMD EPYC).", "r²SCAN+SOC single point with band energies (8 atoms, 32 k-points, with a search for the band edges over many further k-points): 2.5 min on 16 vCPUs (Intel Xeon).", "r²SCAN+SOC ground state and band symmetries (8 atoms, 4×4×4 k-mesh): 46 s on 16 vCPUs (Intel Xeon).", "r²SCAN+SOC single point with independent-particle optics (8 atoms, 6×6×6 k-mesh, 18×18×18 k-mesh for the optics, 92 empty bands): 48 min on 32 vCPUs (Intel Xeon).", "r²SCAN single point with independent-particle optics (8 atoms, 6×6×6 k-mesh, 18×18×18 k-mesh for the optics, 46 empty bands): 5.2 min on 16 vCPUs (Intel Xeon).", "r²SCAN single point with independent-particle optics (8 atoms, 75 k-points, 46 empty bands, k·p interpolation between the k-points): 2.0 min on 4 vCPUs (Intel Xeon).", "Together these used 28 vCPU-hours."]}}